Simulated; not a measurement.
{"what": "The least recoil energy that knocks H off a surface, as in sputtering and in the ion step of plasma atomic layer etching", "surface": "Si(110), with one H on each top Si atom, then modified (added HCl: 4 in the cell, or 3.2 per nm²)", "kick": "It's given to the H atom, along the outward normal.", "series": "Other records change the material, its ending, the modifier, its coverage, the kicked atoms or the angle.", "method": "Born–Oppenheimer molecular dynamics in plane-wave PAW DFT, with r²SCAN in VASP, a cutoff of 400 eV and no dipole correction. It has a shifted 2×2 mesh, Gaussian smearing of 0.08 eV, whose free energy it follows, and the PAW files Cl, H and Si.", "search": "The kicked atoms are given one common velocity, and the rest start still, at 0 K. Velocity Verlet moves them on VASP's forces, with no thermostat and a time step that keeps each move under about 0.1 Å. As bonds stretch, the electrons are solved again from spin-polarised starts, and a lower state is taken. A trial near the threshold then goes back to about where that state became the lower. The energy that it still gains is added to the outward motion of the kicked atoms and their ligands. A trial ends once the leading atom has turned back, or has come clear, with whatever it carries, by 2.5 Å more than the covalent radii's sum and at least 4 Å, or by 0.8 Å less once it's over the whole slab and pulled by under 0.2 eV/Å. One that does neither in 1.6 ps or 700 steps, or that nears the slab's next image, counts as not leaving. One that is clear counts as leaving if it has energy to spare. That is its kinetic energy along the normal, less the binding that remains and the numerical drift of the total energy, of which a hot molecule, or one with atoms that weren't kicked, is charged only its rise's share. The binding comes from the slab and the fragment calculated apart, each neutral and as it stands. Kicks are tried until one that takes it off and one that doesn't lie within 6%. That assumes that a stronger kick never does less, which can fail where the atom runs into others or can take them with it. Where that seemed likely, a weaker kick was tried too.", "limits": "This is one site and one direction, and counts only the first flight. What leaves is taken to be neutral, and the electrons stay in their lowest state that was found. Their total spin is free to change, which a real flight may be too quick for, and would then cost more. There are no vibrations, which would spread the threshold, and no spin–orbit coupling, which would lower it for a heavy open-shell atom. It isn't the ion energy at which sputtering begins, since an ion passes on only part of its energy, and that has to be turned outwards.", "check_against_measurements": "Three thresholds in r²SCAN were checked against electron-beam damage. A threshold's largest part is the energy to free an atom, which was checked by 24 elements' cohesive energies, without zero-point or spin–orbit terms. In r²SCAN those are a mean of 0.36 eV (6%) off, and the differences between elements 0.51 eV (25%), of which 94% have the right sign. The three thresholds meet the marks that were set beforehand, but those differences miss theirs, of 20%, so a comparison between elemental solids is rough. Its bonds to other elements weren't checked.", "slab": "Cl₄H₂₈Si₆₀, over 125 Å². The slab was cut from the bulk crystal, with 5 atomic layers and an H-capped back. The lowest layer and its H are held. The modified layer is the lowest, in r²SCAN+rVV10 in our DFT code, of those that learned potentials proposed after 7,637 trial structures. A plasma leaves a layer that is less ordered, and often thicker. Its lattice is r²SCAN+rVV10's, from our DFT code. Its free atoms were relaxed in r²SCAN in VASP, to a largest force of 0.04 eV/Å.", "threshold_in_r²SCAN": {"eV": 4.06, "between_eV": [3.951, 4.168], "found": "as the middle of those two kicks, to within 2.7%", "the_H_leaves_just_above_it_as": "H", "ratio_to_the_frozen_removal_energy": 1.09}, "the_kicked_atoms": {"about": "In r²SCAN, before the kick. Bonds are judged by distance, up to 1.25 times the covalent radii's sum, but none is counted between a compound's cations, and only one for an H on a non-metal. Bader's charges scatter by about 0.1 e between like atoms, and divide a bond between the host's own atoms unreliably.", "kicked_mass_Da": 1.0, "depth_of_the_H_under_the_highest_atom_Å": 0.97, "bonds_to_the_rest_Å": {"H–Si": [1.47]}, "Bader_charges_e": {"the_kicked_H": -0.6, "mean_of_the_atoms_that_hold_it": {"Si": 1.87}}, "the_slab's_gap_on_these_k_points_eV": 2.14}, "frozen_removal_energy": {"about": "The energy to take the kicked atoms far away with every atom frozen, theirs and the slab's, as single points on the r²SCAN structure. The slab and the free atoms are each neutral, and each the lowest that a few starting spins led to. The other methods start from r²SCAN's electronic states, and only rVV10 has long-range dispersion. Nothing relaxes, so it's more than a desorption energy.", "eV": {"r²SCAN": 3.73, "r²SCAN+rVV10": 3.74, "PBEsol": 3.73, "RPBE": 3.55, "HSE06": 3.71}, "the_methods": "agree that it costs energy", "spread_eV": 0.2, "spread_%_of_r²SCAN's": 5.2, "moments_in_r²SCAN_μB": {"free H": 1, "the slab that is left": 1.0}}, "trials_in_r²SCAN": [{"kick_eV": 3.951, "outcome": "the H turned back", "after_fs": 30, "steps_calculated": 39, "highest_rise_Å": 2.19, "gained_by_changes_of_spin_state_eV": 0.02, "drift_of_the_total_energy_%_of_the_kick": -0.2}, {"kick_eV": 4.168, "outcome": "H leaves", "after_fs": 32, "steps_calculated": 47, "highest_rise_Å": 3.2, "kinetic_energy_along_the_normal_eV": 0.14, "binding_that_remains_eV": 0.03, "spare_eV": 0.12, "gained_by_changes_of_spin_state_eV": 0.03, "drift_of_the_total_energy_%_of_the_kick": -0.3}, {"kick_eV": 5.515, "outcome": "H leaves", "after_fs": 15, "steps_calculated": 41, "highest_rise_Å": 3.32, "kinetic_energy_along_the_normal_eV": 1.6, "binding_that_remains_eV": 0.02, "spare_eV": 1.59, "gained_by_changes_of_spin_state_eV": 0.02, "drift_of_the_total_energy_%_of_the_kick": -0.2}], "the_slowest_flight_that_left": {"about": "In r²SCAN, after the kick of 4.168 eV. The rise, the kinetic energy and the pull are along the normal, for the centre of mass of the kicked atoms with any ligands that hung on them, less any that have broken away. Their moment is that within the PAW spheres, which hold only part of it.", "columns": ["fs", "rise_Å", "kinetic_energy_eV", "the_cell's_potential_energy_eV", "pull_back_eV_per_Å", "moment_μB"], "rows": [[1.95, 0.54, 3.59, 0.56, 2.11, 0.0], [4.18, 1.06, 2.18, 1.85, 3.0, 0.0], [7.2, 1.55, 0.85, 3.03, 1.78, 0.25], [11.71, 2.01, 0.35, 3.52, 0.61, 0.34], [19.15, 2.51, 0.19, 3.71, 0.13, 0.37], [29.19, 3.07, 0.15, 3.8, 0.04, 0.38]], "hardest_pull_eV_per_Å": 3.0, "at_a_rise_of_Å": 1.15, "as_H_comes_clear": {"angle_from_the_normal_deg": 40, "kinetic_energy_of_its_sideways_motion_eV": 0.1, "kinetic_energy_of_the_slab_eV": 0.1, "largest_move_of_an_atom_of_the_slab_Å": 0.22}}, "least_energy_of_a_particle_that_could_give_the_kick": {"about": "By the kinematics of one elastic head-on collision, from the r²SCAN threshold. They hold only for one direct hit from behind the atom, as by an electron that has crossed a thin foil, and aren't thresholds for a plasma's ions.", "an_ion_eV": {"He": 6.32, "Ne": 22.4, "Ar": 42.3, "Kr": 86.4, "Xe": 134.0}, "an_electron_keV": 1.86}, "tests_of_the_method": {"The frozen removal energy in r²SCAN on a Γ-centred 3×3 mesh": {"eV": 3.73, "difference_eV": 0.0, "difference_%": 0.0}}, "structure": {"about": "In Å, with atoms counted from 0.", "cell": [[11.531, 0.0, 0.0], [0.0, 10.872, 0.0], [0.0, 0.0, 26.5]], "symbols": ["Si", "Si", "Si", "Si", "Si", "Si", "Si", "Si", "Si", "Si", "Si", "Si", "H", "H", "H", "H", "H", "H", "H", "H", "H", "H", "H", "H", "Si", "Si", "Si", "Si", "Si", "Si", "Si", "Si", "Si", "Si", "Si", "Si", "Si", "Si", "H", "H", "Si", "Si", "Si", "Si", "Si", "Si", "Si", "Si", "Si", "Si", "Si", "Si", "Si", "Si", "Si", "Cl", "H", "Si", "Si", "Si", "Si", "Si", "Si", "Si", "Si", "Si", "Si", "H", "H", "H", "Cl", "H", "H", "Si", "Si", "Si", "Si", "Si", "Si", "Si", "Si", "Si", "H", "H", "H", "Cl", "H", "H", "H", "H", "H", "Cl"], "positions": [[9.609, 4.077, 3.214], [9.609, 9.513, 3.214], [1.922, 4.077, 3.214], [1.922, 9.513, 3.214], [5.766, 4.077, 3.214], [5.766, 9.513, 3.214], [7.687, 0.0, 3.214], [7.687, 5.436, 3.214], [0.0, 0.0, 3.214], [0.0, 5.436, 3.214], [3.844, 0.0, 3.214], [3.844, 5.436, 3.214], [9.609, 3.203, 2.0], [9.609, 8.639, 2.0], [1.922, 3.203, 2.0], [1.922, 8.639, 2.0], [5.766, 3.203, 2.0], [5.766, 8.639, 2.0], [7.687, 0.874, 2.0], [7.687, 6.31, 2.0], [0.0, 0.874, 2.0], [0.0, 6.31, 2.0], [3.844, 0.874, 2.0], [3.844, 6.31, 2.0], [0.0, 6.802, 5.12], [3.849, 6.795, 5.125], [7.683, 6.793, 5.127], [9.607, 2.714, 5.12], [1.927, 2.72, 5.133], [5.764, 2.723, 5.142], [1.918, 9.537, 7.043], [9.614, 9.503, 7.036], [-0.004, 5.439, 7.03], [3.846, 5.448, 7.05], [7.69, 5.419, 7.037], [0.022, 1.352, 8.946], [1.701, 3.876, 11.036], [-0.002, 10.877, 10.866], [1.218, 2.85, 11.997], [2.957, 4.434, 11.575], [0.0, 12.237, 5.12], [3.849, 12.231, 5.125], [7.683, 12.228, 5.127], [9.607, 8.15, 5.12], [1.927, 8.156, 5.133], [5.764, 8.159, 5.142], [1.918, 14.973, 7.043], [5.764, 14.943, 7.084], [9.614, 14.938, 7.036], [-0.004, 10.875, 7.029], [7.69, 10.855, 7.037], [7.703, 6.767, 8.954], [0.022, 6.788, 8.946], [1.903, 13.641, 8.969], [9.624, 13.563, 8.942], [4.069, 12.659, 13.028], [-0.098, 11.717, 12.092], [5.764, 9.508, 7.084], [3.806, 1.42, 8.931], [7.702, 1.331, 8.954], [1.904, 8.205, 8.97], [5.782, 8.126, 9.014], [9.624, 8.127, 8.942], [5.945, 3.981, 10.979], [9.662, 4.057, 10.835], [5.798, 8.328, 13.046], [7.778, 10.833, 10.855], [4.753, 4.842, 11.102], [6.88, 7.444, 13.504], [3.686, 6.01, 10.141], [5.637, 9.79, 14.475], [7.833, 11.693, 12.067], [9.657, 3.203, 12.059], [3.846, 10.883, 7.05], [3.806, 6.855, 8.931], [5.782, 13.562, 9.014], [5.944, 9.417, 10.978], [9.662, 9.493, 10.834], [1.701, 9.312, 11.037], [5.8, 13.765, 13.046], [7.779, 16.269, 10.855], [-0.002, 16.313, 10.866], [3.685, 11.447, 10.142], [7.834, 17.129, 12.067], [4.753, 10.278, 11.1], [4.068, 7.219, 13.025], [-0.097, 6.281, 12.093], [2.956, 9.87, 11.576], [1.217, 8.286, 11.997], [6.881, 12.879, 13.503], [9.657, 8.638, 12.059], [5.644, 15.227, 14.475]], "held_atoms": [0, 1, 2, 3, 4, 5, 6, 7, 8, 9, 10, 11, 12, 13, 14, 15, 16, 17, 18, 19, 20, 21, 22, 23], "kicked_atoms": [68], "direction_of_the_kick": [0, 0, 1], "moves_of_over_0.2_Å_by_the_end_of_the_trial_at_4.168_eV": {"Si 65": [0.09, -0.1, 0.17], "H 68": [-1.36, 0.11, 3.2], "H 84": [-0.01, -0.12, 0.18]}}, "run_times": ["r²SCAN relaxation in VASP (92 atoms): 282 s on 32 vCPUs (AMD EPYC).", "single point in VASP (r²SCAN), 6 runs (91 to 92 atoms): 114 to 398 s each on 32 vCPUs (AMD EPYC, Intel Xeon).", "single points of a free atom or molecule in VASP, in several spin states (r²SCAN) (1 atoms): 19 s on 16 vCPUs (Intel Xeon).", "a leg of a r²SCAN trajectory in VASP, 3 runs (92 atoms): 2,249 to 3,190 s each on 32 vCPUs (AMD EPYC, Intel Xeon).", "single points in VASP (r²SCAN, r²SCAN+rVV10, PBEsol, RPBE), 2 runs (91 to 92 atoms): 120 to 224 s each on 32 vCPUs (AMD EPYC).", "single points of a free atom or molecule in VASP, in several spin states (r²SCAN, r²SCAN+rVV10, PBEsol, RPBE) (1 atoms): 44 s on 16 vCPUs (Intel Xeon).", "r²SCAN single point in VASP, with Bader's charges by critic2 (92 atoms): 174 s on 32 vCPUs (AMD EPYC).", "single points in VASP (r²SCAN, HSE06), 2 runs (91 to 92 atoms): 1,211 to 1,789 s each on 32 vCPUs (AMD EPYC, Intel Xeon).", "single points of a free atom or molecule in VASP, in several spin states (r²SCAN, HSE06) (1 atoms): 64 s on 16 vCPUs (AMD EPYC)."]}